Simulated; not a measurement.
{"formula": "MgZn3Se4", "space_group": "P-43m", "property": "Seebeck coefficient against doping and temperature", "of": {"carriers": "electrons"}, "method": {"name": "Boltzmann equation at a constant relaxation time, on r²SCAN's bands with spin–orbit coupling", "program": "The DFT code and BoltzTraP2 26.3.1"}, "notes": ["BoltzTraP2 interpolated the bands from 64 k-points that symmetry leaves distinct, and misses further points near the edges by about 1 meV.", "Each mass is that of one parabolic band with as many electrons and the same conductivity or Seebeck coefficient.", "While one sign of carrier conducts, the coefficient depends on how the relaxation time changes with energy, and not on its length. The second set of values has scattering in proportion to the density of states, which in doped crystals missed measurements by more, nearly always falling short, and sometimes had the wrong sign.", "The highest power factor is sought among the dopings of 10¹⁷ to 10²¹ per cm³ that give the coefficient the carriers' own sign, and leave the Fermi level within 0.5 eV of the gap.", "Doping only moves the Fermi level in the static crystal's bands, which is crude at 10²¹ per cm³. Phonon drag and polarons are left out, and whether the crystal can be so doped or so heated isn't calculated.", "The remaining notes are on the crystal's structure and ground state.", "The gap in r²SCAN is typically 20 to 30% too narrow, by our tests."], "caution": "Some of these results are doubtful; see the notes after them.", "values": {"net_doping_per_cm3": [1e+18, 1e+19, 1e+20, 1e+21], "seebeck_coefficient_microvolt_per_K": {"300 K": [-252, -93, -24, null], "600 K": [-342, -160, -49, null], "900 K": [-398, -209, -73, null]}, "seebeck_coefficient_with_scattering_by_density_of_states_microvolt_per_K": {"300 K": [-203, -59, -7, null], "600 K": [-288, -112, -16, null], "900 K": [-339, -154, -27, null]}, "conductivity_over_relaxation_time_1e18_per_ohm_m_s": {"300 K": [0.18, 1.7, 13, null], "600 K": [0.17, 1.6, 12, null], "900 K": [0.16, 1.5, 12, null]}, "fermi_level_above_the_conduction_band_bottom_eV": {"300 K": [0.0, 0.1, 0.43, null], "600 K": [-0.07, 0.08, 0.42, null], "900 K": [-0.16, 0.04, 0.41, null]}, "conductivity_mass_in_electron_masses": {"300 K": [0.16, 0.17, 0.22, null], "600 K": [0.17, 0.17, 0.23, null], "900 K": [0.18, 0.19, 0.23, null]}, "seebeck_mass_in_electron_masses": {"300 K": [0.15, 0.15, 0.18, null], "600 K": [0.15, 0.16, 0.18, null], "900 K": [0.16, 0.16, 0.18, null]}, "highest_power_factor_over_relaxation_time_1e10_W_per_m_K2_s": {"300 K": 1.5, "600 K": 4.2, "900 K": 7.6}, "doping_at_that_power_factor_per_cm3": {"300 K": 5e+18, "600 K": 1e+19, "900 K": 3e+19}, "seebeck_coefficient_at_that_power_factor_microvolt_per_K": {"300 K": -133, "600 K": -135, "900 K": -137}, "gap_of_these_bands_eV": 2.01}, "structure": {"cell": {"a": 5.738}, "sites": [["Mg", "1a", 0, 0, 0], ["Zn", "3c", 0, 0.5, 0.5], ["Se", "4e", 0.2562, 0.2562, 0.2562]], "relaxed_in": "r²SCAN", "starting_structure": "an ordered model of a disordered alloy, made by putting other elements into a structure from the Materials Project or the Crystallography Open Database and relaxing it with the learned potential PET-OMat"}, "ground_state": {"method": "r²SCAN", "program": "dft", "energy_above_hull_meV_per_atom": 14, "magnetic_order": "none"}, "notes_on_the_results": {"notes": ["The bands have a gap of 2.01 eV, against a gap of 2.13 eV without spin–orbit coupling.", "Within 0.3 eV of their bottom, the conduction bands have minima at Γ (one valley).", "A null Seebeck coefficient at one doping is where the Fermi level would lie over 0.5 eV beyond the gap, which wasn't calculated."], "on_the_method": {"known_error": "In our only tests with gaps over 1 eV in r²SCAN, on three oxides and TiCoSb, whose gaps reach 2.2 eV, it fell short of all 14 measured coefficients, typically by a third."}}, "run_times": {"this_property": ["r²SCAN+SOC single point with band energies, 3 runs (8 atoms, 54 k-points): from 17 s (bands at 2 k-points) to 30 s (bands at 20 k-points) on 4 vCPUs, summing to 75 s.", "r²SCAN+SOC single point with band energies (8 atoms, 54 k-points, bands at 51 k-points): 11 s on 16 vCPUs (AMD EPYC).", "BoltzTraP2, band interpolation and Boltzmann transport (8 atoms, 22 bands, 64 irreducible k-points): 10 s on 4 vCPUs (AMD EPYC).", "BoltzTraP2, band interpolation and search for valleys (8 atoms, 22 bands, 64 irreducible k-points): 8 s on 4 vCPUs (AMD EPYC).", "Together these used 9.1 vCPU-minutes."]}}